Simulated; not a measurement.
{"formula": "Tl2AcSbTe4", "space_group": "P2/m", "property": "Mössbauer parameters", "of": {"nucleus": "121Sb"}, "method": {"name": "r²SCAN+rVV10", "program": "dft", "known_error": "In our tests its isomer shifts missed 16 measured ones by 0.5 mm/s on average, and its quadrupole couplings missed 83 measured ones of various elements, three of them Sb's, by 10% in the median."}, "notes": ["The parameters are for atoms at rest. Velocities are for the γ ray of 37.13 keV. The coupling is eQVzz, for the ground level's tabulated quadrupole moment Q of −543 mb (Stone, IAEA, INDC(NDS)-0833, 2021).", "The isomer shift is against InSb, from the density at the nucleus by a straight line that is fitted to the measured shifts of 16 sites. In our tests that line put InSb itself at +0.47 mm/s, and not at zero. How well it ranks similar crystals hasn't been tested.", "Spin–orbit coupling is left out, which can move the gradients at and beside Tl, Sb and Te. In our tests it moved some heavy elements' by next to nothing, and Bi's in Bi₂Se₃ by over half.", "The remaining notes are on the crystal's structure and ground state.", "Without spin–orbit coupling, a narrow gap in r²SCAN+rVV10 of a compound of Sb, Te, Hg or Tl can be too wide as well as too narrow.", "With spin–orbit coupling a gap in r²SCAN+rVV10 is usually too narrow, so it needn't be nearer the real one than the gap without."], "values": {"sites": {"Sb": {"isomer_shift_mm_per_s": -6.83, "quadrupole_coupling_mm_per_s": 1.48, "Vzz_1e21_V_per_m2": -3.38, "asymmetry": 0.7, "Vzz_axis": "at 60° to its shortest bond (to Te)"}}}, "structure": {"cell": {"a": 8.042, "b": 4.609, "c": 8.371, "beta": 108.44}, "sites": [["Tl", "1a", 0, 0, 0], ["Tl", "1e", 0.5, 0.5, 0], ["Ac", "1f", 0, 0.5, 0.5], ["Sb", "1g", 0.5, 0, 0.5], ["Te", "2m", 0.2594, 0, 0.7295], ["Te", "2n", 0.2759, 0.5, 0.2796]], "relaxed_in": "r²SCAN+rVV10", "starting_structure": "a calculated one from the Alexandria database"}, "ground_state": {"method": "r²SCAN+rVV10", "program": "dft", "energy_above_hull_meV_per_atom": 56, "magnetic_order": "none"}, "notes_on_the_results": {"notes": ["By Löwdin's projections, Sb's valence shell holds 1.95 s and 2.59 p electrons, of which the p orbital along the axis of Vzz holds 0.88 electrons, and the two across it 0.85 each on average. These counts move charge from anions to cations, so they compare only between sites with like neighbours, and to about 0.03 electron. In our tests an imbalance of under 0.2 electron followed the gradient poorly. In a few test crystals an s electron was worth about −19 mm/s of shift, and a p electron +1."]}, "run_times": {"this_property": ["r²SCAN+rVV10 single point with electric field gradients (8 atoms, 140 k-points): 35 s on 4 vCPUs (Intel Xeon).", "r²SCAN+rVV10 single point (8 atoms, 140 k-points): 49 s on 4 vCPUs (Intel Xeon).", "Together these used 5.6 vCPU-minutes."]}}